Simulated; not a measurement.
{"formula": "Bi3InO7", "space_group": "C222_1", "property": "Seebeck coefficient against doping and temperature", "of": {"carriers": "electrons"}, "method": {"name": "Boltzmann equation at a constant relaxation time, on r²SCAN's bands with spin–orbit coupling", "program": "The DFT code and BoltzTraP2 26.3.1", "known_error": "In our tests on 18 doped crystals with gaps under 1 eV in r²SCAN, it missed 76 measured coefficients by 24 μV/K in the median, and nine in ten by under 100."}, "notes": ["The undoped values hang on the gap, and the coefficient above all on the assumption that electrons and holes have the same relaxation time.", "Each mass is that of one parabolic band with as many electrons and the same conductivity or Seebeck coefficient. Those are of the electrons alone, and count the undoped crystal's own among them.", "The values without an axis are for grains of all orientations side by side.", "While one sign of carrier conducts, the coefficient depends on how the relaxation time changes with energy, and not on its length. The second set of values has scattering in proportion to the density of states, which in doped crystals missed measurements by more, nearly always falling short, and sometimes had the wrong sign.", "Doping only moves the Fermi level in the static crystal's bands, which is crude at 10²¹ per cm³. Phonon drag and polarons are left out, and whether the crystal can be so doped or so heated isn't calculated.", "The remaining notes are on the crystal's structure and ground state.", "The gap of an oxide of Zn, Cd, In or tetravalent Sn in r²SCAN is often half the real one."], "caution": "Some of these results are doubtful; see the notes after them.", "values": {"net_doping_per_cm3": [1e+18, 1e+19, 1e+20, 1e+21], "seebeck_coefficient_microvolt_per_K": {"300 K": [-224, -422, -294, -108], "600 K": [-41, -53, -150, -150], "900 K": [0, -3, -27, -123]}, "seebeck_coefficient_with_scattering_by_density_of_states_microvolt_per_K": {"300 K": [-273, -384, -241, -82], "600 K": [-33, -45, -135, -131], "900 K": [62, 59, 32, -98]}, "seebeck_coefficient_by_axis_microvolt_per_K": {"a": {"300 K": [-346, -446, -293, -104], "600 K": [-122, -132, -200, -148], "900 K": [-68, -70, -89, -137]}, "b": {"300 K": [-118, -395, -299, -120], "600 K": [-106, -116, -195, -167], "900 K": [-93, -95, -113, -153]}, "c": {"300 K": [-12, -363, -296, -115], "600 K": [111, 98, -28, -150], "900 K": [120, 118, 94, -75]}}, "conductivity_over_relaxation_time_1e18_per_ohm_m_s": {"300 K": [0.1, 0.21, 1.8, 15], "600 K": [2.2, 2.2, 2.6, 11], "900 K": [6.3, 6.3, 6.4, 10]}, "conductivity_over_relaxation_time_by_axis_1e18_per_ohm_m_s": {"a": {"300 K": [0.18, 0.43, 3.7, 30], "600 K": [3.7, 3.8, 4.8, 22], "900 K": [10, 10, 11, 20]}, "b": {"300 K": [0.034, 0.061, 0.49, 4.2], "600 K": [0.61, 0.62, 0.75, 3.6], "900 K": [1.6, 1.6, 1.7, 3.3]}, "c": {"300 K": [0.088, 0.15, 1.2, 10], "600 K": [2.2, 2.2, 2.2, 7.9], "900 K": [7.0, 7.0, 6.7, 8.1]}}, "undoped_seebeck_coefficient_microvolt_per_K": {"300 K": -162, "600 K": -39, "900 K": 0}, "undoped_seebeck_coefficient_with_scattering_by_density_of_states_microvolt_per_K": {"300 K": -228, "600 K": -32, "900 K": 62}, "undoped_seebeck_coefficient_by_axis_microvolt_per_K": {"a": {"300 K": -301, "600 K": -121, "900 K": -67}, "b": {"300 K": -50, "600 K": -104, "900 K": -93}, "c": {"300 K": 64, "600 K": 112, "900 K": 120}}, "undoped_conductivity_over_relaxation_time_1e18_per_ohm_m_s": {"300 K": 0.097, "600 K": 2.2, "900 K": 6.3}, "undoped_conductivity_over_relaxation_time_by_axis_1e18_per_ohm_m_s": {"a": {"300 K": 0.17, "600 K": 3.7, "900 K": 10}, "b": {"300 K": 0.033, "600 K": 0.61, "900 K": 1.6}, "c": {"300 K": 0.087, "600 K": 2.2, "900 K": 7.0}}, "undoped_carriers_of_each_sign_per_cm3": {"300 K": 3.5e+18, "600 K": 9.9e+19, "900 K": 3.5e+20}, "fermi_level_above_the_conduction_band_bottom_eV": {"300 K": [-0.11, -0.08, -0.02, 0.06], "600 K": [-0.11, -0.11, -0.08, 0.03], "900 K": [-0.11, -0.11, -0.1, -0.01]}, "conductivity_mass_in_electron_masses": {"300 K": [1.6, 1.6, 1.6, 1.9], "600 K": [2.2, 2.2, 2.2, 2.5], "900 K": [3.0, 3.0, 3.0, 3.2]}, "seebeck_mass_in_electron_masses": {"300 K": [4.6, 4.6, 4.5, 4.0], "600 K": [3.6, 3.6, 3.6, 3.2], "900 K": [2.9, 2.8, 2.8, 2.6]}, "highest_power_factor_over_relaxation_time_1e10_W_per_m_K2_s": {"300 K": 22, "600 K": 26, "900 K": 16}, "doping_at_that_power_factor_per_cm3": {"300 K": 4e+20, "600 K": 9e+20, "900 K": 1e+21}, "seebeck_coefficient_at_that_power_factor_microvolt_per_K": {"300 K": -175, "600 K": -161, "900 K": -123}, "gap_of_these_bands_eV": 0.23}, "structure": {"cell": {"a": 7.806, "b": 10.663, "c": 7.648}, "sites": [["Bi", "4a", 0.0421, 0, 0], ["Bi", "8c", 0.231, 0.2653, 0.765], ["In", "4a", 0.5083, 0, 0], ["O", "4b", 0, 0.1488, 0.25], ["O", "4b", 0, 0.5913, 0.25], ["O", "4b", 0, 0.8502, 0.25], ["O", "8c", 0.1988, 0.357, 0.04], ["O", "8c", 0.2182, 0.3849, 0.4471]], "relaxed_in": "r²SCAN", "starting_structure": "a calculated one from the Alexandria database"}, "ground_state": {"method": "r²SCAN", "program": "dft", "energy_above_hull_meV_per_atom": 87, "magnetic_order": "none"}, "notes_on_the_results": {"notes": ["The undoped crystal's own electrons and holes change the coefficient by 10 μV/K or more up to 10¹⁹ per cm³ at 300 K, up to 10²⁰ at 600 K and up to 10²¹ at 900 K, and the second set's often at heavier doping and lower temperature too. Those values hang on the gap, and on giving electrons and holes the same relaxation time. r²SCAN usually makes a gap too narrow. HSE06 gives these bands a gap of 0.39 eV.", "The bands have a gap of 0.23 eV, against a gap of 0.22 eV without spin–orbit coupling.", "Within 0.3 eV of their bottom, the conduction bands have minima at a point near k = (0.58, 0.05, 0.44) (2 valleys, in one spin–orbit branch), at a point near k = (0.53, 0, 0.5) (2 valleys, in one spin–orbit branch, 0.01 eV higher) and at a point near k = (0.55, 0.05, 0.5) (2 valleys, 0.03 eV higher). Here k is in the reciprocal axes of the conventional cell. Valleys with a barrier of under 15 meV between them count as one. Where the coupling parts the spins, a valley that is named for a point may lie beside it. Where two bands cross, the interpolation can make the crossing look like a valley.", "The sums count the calculated bands' states within 1.2 eV of the band edges, with BoltzTraP2's limit on the Fermi function's argument (fd._FD_XMAX) set to 60. For the second set, our script finds the mean squared velocity at each energy in bins of 0.005 meV, on up to eight randomly shifted k-meshes.", "BoltzTraP2 interpolated the bands from 419 k-points that symmetry leaves distinct, and misses further points near the edges by about 2 meV. As a check, the sums were repeated with those further points in the interpolation, and on a coarser mesh of the interpolated bands, each time with other random shifts. That changes the given tables of Seebeck coefficients and conductivities by 4% or less, with a coefficient's size taken as at least 86 μV/K and at most 500.", "The highest power factor is sought among the dopings of 10¹⁷ to 10²¹ per cm³ that give the coefficient the carriers' own sign, and leave the Fermi level within 0.5 eV of the gap. At 900 K it is still rising at one of those limits.", "The remaining notes are on the crystal's structure and ground state.", "The crystal lies 87 meV per atom above another structure of this formula, one from our own calculations in space group Ima2."]}, "run_times": {"this_property": ["r²SCAN+SOC single point with band energies, 4 runs (22 atoms, 60 k-points): from 46 s (bands at 32 k-points) to 2.0 min (bands at 169 k-points) on 16 vCPUs (AMD EPYC), summing to 6.3 min.", "BoltzTraP2, band interpolation and Boltzmann transport, 3 runs (22 atoms, 12 bands): from 15 s to 58 s (both of those: 419 irreducible k-points) on 4 vCPUs (AMD EPYC), summing to 94 s.", "BoltzTraP2, band interpolation and search for valleys (22 atoms, 12 bands, 419 irreducible k-points): 2 s on 4 vCPUs (Intel Xeon).", "Together these used 1.8 vCPU-hours."]}}